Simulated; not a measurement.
{"step": "SiH3CH3* → SiH2CH3* + H*", "covered_by": "N(CH3)2*, 5 in the cell, or 3.7 a nm²", "face": "C54-TiSi₂(111)", "about": "Part of a network of reactions for the thermal atomic layer deposition of TiSi2 on itself. The slab was cut from the crystal at rev-vdW-DF2's lattice (a = 4.805, b = 8.267, c = 8.541 Å), and is 6.9 Å thick, with its lowest 42% of atoms held and Si outermost. In rev-vdW-DF2 it had the lowest surface energy of 26 endings of 9 low-index faces that aren't polar, each in its smallest cell, at chemical potentials midway between those of the film's equilibria with its two neighbouring solids. In rev-vdW-DF2's tests of this slab with Cl, CO and an adatom, a finer k-mesh than the energies' moved an energy of adsorption by up to 0.01 eV (1.1%), a wider cell (where the site was the same) by 0.006 eV (0.5%), and more held layers by 0.04 eV (3.5%), where the percentages are of those energies' mean size. The film is taken to be this form of the crystal, though it may grow in another, or be amorphous.", "method": "Plane-wave PAW DFT in our DFT code. rev-vdW-DF2 made the structures and vibrations, from starts that learned potentials proposed, and r²SCAN+rVV10, optB88-vdW and RPBE are single points on those structures. optB88-vdW is close kin to rev-vdW-DF2, so their agreement shows little. RPBE has no dispersion, so it binds large fragments too weakly, to the slab and to each other. A star marks what is adsorbed. Energies are electronic, with no zero-point energy unless they say so. PET-MAD ran with D3 dispersion. The slab is Ti24Si48, with its lowest 30 atoms held, in a cell of 1.36 nm² by 25 Å, with a dipole correction. Its k-mesh is 2×2 shifted for structures and 3×3 for energies, which are extrapolated from a Gaussian smearing of 0.2 eV. Each energy had a search for lower electronic states. rev-vdW-DF2's also tested for a magnet, and the other methods have spin only where it found one. In a bond or a structure the slab's atoms are marked (s) and the layer's (l), and z is from the slab's highest atom under the layer alone. Atoms count as bonded within 1.22 times the sum of their covalent radii plus 0.1 Å, and hollows of different stacking aren't told apart. Wavenumbers are with the slab held still, so by the reduced mass the stretch of a bond to one of its atoms is too low, by up to about half where that atom is much the lighter. The layer is held still too, so the stretch of a heavy atom's bond to one of its light atoms can be several times too low. The layer's copies are spectators, and whatever the equation names is added to them. Every structure has that same count, which stay whole on the slab but are arranged anew, and its energy is taken against the layer alone, as its own search arranged it, which needn't be the lowest way. What is added can squeeze the spectators into the rest of a small cell, which can cost more than on a wide face at this coverage. Only a metal atom that is added, bare or in a complex, may bond to spectators, and not if one of its ligands is their like. Any other bond to one counts as another species, and so as another step. Whether such a layer would form, or last at a process's temperature, isn't tested here. Each reactant and product is at its lowest found, in a cell of its own with the whole layer. But SiH3CH3* was sought by landing the free molecule, so a lower form may lie behind a barrier. A path may pass through such a form, and the values still count from the given one.", "the_layer_alone_in_rev-vdW-DF2": {"copies_by_their_bonds": {"N to 1 Si and 1 Ti": 3, "N to 1 Si": 2}}, "search": "The learned potential PET-MAD began 18 scans and 40 guesses with the bonds half made, tried tops in 96 further arrangements of the spectators, and refined the lowest. DFT tried 3 of its lowest paths, and a lower one may exist. Moves between sites, of the spectators too, are taken to be faster than the step.", "known_errors": ["Against 15 barriers of small molecules on Ru, Rh, Ir and NiAl, derived from measurements (three are those of functionals that match molecular beams, one of them RPBE), the mean absolute error was 0.41 eV (46% of the mean size) in rev-vdW-DF2, 0.50 (55%) in r²SCAN+rVV10, 0.35 (39%) in optB88-vdW and 0.16 (18%) in RPBE. On average rev-vdW-DF2 put the 7 from the gas 0.56 eV (77%) too low, the 5 splittings on the surface 0.29 eV (31%) too low and the 3 recombinations 0.28 eV (22%) too high. In rev-vdW-DF2, 29 differences between them of over 0.2 eV (0.87 on average) were 58% off, and 86% had the right sign. So rev-vdW-DF2 missed our pass mark (0.2 eV and 25%, with differences under 50% off and 85% right in sign). RPBE met it. Trends between faces are barely tested. No measured case had a halogen, a precursor or a large ligand, or was on Mo or a silicide.", "That check is of clean faces. Among spectators only two values were checked, water's binding among O on Ru and CO's barrier to burning among O on Rh (with 0.44 of a layer, against the measured 0.5), and the mean absolute error was 0.18 eV (20% of the mean size) in rev-vdW-DF2, 0.33 (37%) in r²SCAN+rVV10, 0.18 (21%) in optB88-vdW and 0.27 (30%) in RPBE. These are too few for a pass.", "A lower arrangement may exist. A fragment that is no step's reactant has seldom had such a start.", "Of 161 random states and tops on covered faces, a search twice as long from another seed found one lower by over 0.1 eV for 29 (18%), by 1.12 eV at most, and only a higher one for 25. It found one for 1 of the 2 that had none.", "In 14 random cases with no spin in the narrower cells, VASP's r²SCAN+rVV10 gave the saddles' heights over their two ends within 0.008 eV of this program's on average (1.0% of their mean size), and 0.04 eV at worst."], "outcome": "The top is a saddle that was converged on DFT's forces, with a negative curvature along its mode. DFT relaxations from its two sides gave the structures before and after it. Those could stop at 0.05 eV/Å, so either may be a shelf and no true minimum.", "top_above_the_reactants_eV": {"covered": {"r²SCAN+rVV10": 0.74, "optB88-vdW": 0.76, "RPBE": 1.22}}, "top_above_the_free_molecule_eV": {"covered": {"r²SCAN+rVV10": 0.45, "optB88-vdW": 0.36, "RPBE": 1.37, "signs": "agree"}}, "top_above_the_products_eV": {"covered": {"r²SCAN+rVV10": 0.96, "optB88-vdW": 0.81, "RPBE": 0.66}}, "reaction_energy_eV": {"covered": {"rev-vdW-DF2": -0.17, "r²SCAN+rVV10": -0.22, "optB88-vdW": -0.05, "RPBE": 0.56, "range": "0.78 eV, 312% of their mean size (0.17 eV without RPBE)", "signs": "differ, but only by RPBE's"}, "clean": {"rev-vdW-DF2": -0.37, "r²SCAN+rVV10": -0.41, "optB88-vdW": -0.31, "RPBE": -0.3}}, "rates": {"about": "By transition-state theory, at kT/h over the highest in free energy of the top and the two sides, with no tunnelling, diffusion or count of equivalent paths. Where two fragments meet, a constant is per site, and is to be multiplied by both coverages. The adsorbate's atoms vibrate harmonically on a rigid slab, with imaginary modes and those under 50 cm⁻¹ raised to that, which understates the entropy of what is loosely bound. They leave out the layer's own vibrations and the entropy of its arrangements.", "°C": [200, 300, 400], "forward": {"rev-vdW-DF2_zero_point_change_to_the_top_eV": -0.04, "rev-vdW-DF2_prefactor_over_the_top_at_300_°C_per_s": "8.0e+10", "log10_rate_constant_per_s": {"rev-vdW-DF2": [3.5, 4.8, 5.7], "r²SCAN+rVV10": [3.4, 4.7, 5.6], "optB88-vdW": [3.2, 4.5, 5.4], "RPBE": [-1.7, 0.5, 2.0], "range": [5.2, 4.3, 3.7], "range_without_RPBE": [0.3, 0.3, 0.3]}}, "backward": {"rev-vdW-DF2_zero_point_change_to_the_top_eV": -0.02, "rev-vdW-DF2_prefactor_over_the_top_at_300_°C_per_s": "9.3e+12", "log10_rate_constant_per_s": {"rev-vdW-DF2": [3.6, 5.3, 6.5], "r²SCAN+rVV10": [3.0, 4.8, 6.0], "optB88-vdW": [4.5, 6.0, 7.1], "RPBE": [6.2, 7.4, 8.3], "range": [3.2, 2.6, 2.3], "range_without_RPBE": [1.5, 1.2, 1.1]}}, "from_the_gas": {"about": "Of an ideal gas that is trapped at every collision, and then either leaves or takes this step, on 15 sites a nm². It assumes a free way to where the path begins, which may be a ready hole in the layer, so the real chance may be orders of magnitude lower.", "collisions_per_site_and_s_at_10_Pa": [12000.0, 11000.0, 10000.0], "log10_chance_per_collision_if_the_way_in_is_free": {"rev-vdW-DF2": [-8.7, -7.8, -7.1], "r²SCAN+rVV10": [-8.9, -8.0, -7.3], "optB88-vdW": [-8.0, -7.2, -6.6], "RPBE": [-18.7, -16.0, -14.1], "range": [10.7, 8.8, 7.5], "range_without_RPBE": [0.9, 0.8, 0.7]}}}, "in_rev-vdW-DF2": {"apart": {"SiH3CH3*": "it lies clear of the slab", "SiH2CH3*": "Si to 1 Si and 1 Ti; H to 1 Ti", "H*": "H to 1 Si and 1 Ti"}, "along_the_path": {"before": {"eV_against_the_top_on_the_structures_mesh": -0.21, "parting_Si5–H7_Å": 1.5, "bonded": "it lies clear of the slab"}, "top": {"eV_against_the_top_on_the_structures_mesh": 0.0, "parting_Si5–H7_Å": 1.65, "bonded": "Si to 1 Ti; H to 1 Ti"}, "after": {"eV_against_the_top_on_the_structures_mesh": -0.06, "parting_Si5–H7_Å": 2.22, "bonded": "Si to 1 Ti; H to 1 Si and 1 Ti"}}, "at_the_top": {"bonds_to_the_slab_Å": {"Si5–Ti(s)": [2.94], "H7–Ti(s)": [1.85]}, "own_bonds_Å": {"C1–H2": 1.1, "C1–H3": 1.1, "C1–H4": 1.1, "C1–Si5": 1.9, "Si5–H6": 1.5, "Si5–H7": 1.65, "Si5–H8": 1.5}, "bader_charge_e": -0.25, "bader_charges_e": {"C1": -0.69, "H2": 0.01, "H3": 0.0, "H4": 0.01, "Si5": 2.36, "H6": -0.65, "H7": -0.62, "H8": -0.67}, "work_function_eV": {"the_layer_alone": 3.29, "with_it": 3.44}, "wavenumbers_cm-1": "74i 83 91 120 193 212 386 536 598 650 667 757 855 886 928 1222 1402 1409 1600 2084 2108 2936 3012 3022", "to_the_nearest_spectators_Å": ["H2–H(l) 2.21", "H7–H(l) 2.50", "H2–H(l) 2.67"], "structure_Å": "C1 0.00 0.00 2.80; H2 -0.10 -0.95 2.26; H3 -1.01 0.35 3.05; H4 0.55 -0.18 3.74; Si5 0.88 1.29 1.73; H6 2.36 1.07 1.85; H7 -0.29 1.10 0.58; H8 0.58 2.62 2.36; Ti(s) 0.25 1.51 -1.14; H(l) 1.65 -2.30 2.19; H(l) -2.38 2.22 1.36; H(l) -1.61 -3.14 2.09"}}, "notes": ["SiH3CH3* is bound differently on the clean face (Si to 1 Ti; H to 1 Ti), so the two faces' values are of unlike states.", "The clean face's top is no saddle.", "The two faces' tops are bound in unlike ways, so their difference includes a change of path.", "In RPBE the reactant lies above the free molecule at this structure, so barriers and rates from that state mean little there."], "run_times": ["a search for a fragment's layers with the learned potential PET-MAD (180 atoms): 5,243 s on 16 vCPUs (AMD EPYC).", "anneals by molecular dynamics, and relaxations with a learned potential, and not DFT (117 atoms): 127 s on one shared H100.", "relaxations with a learned potential, and not DFT (117 atoms): 2 s on one shared H100.", "rev-vdW-DF2 relaxation of a slab in our DFT code, 5 runs (117 atoms): 101 to 201 s each on 16 vCPUs (AMD EPYC).", "rev-vdW-DF2 single point on a slab in our DFT code, with a search for lower electronic states, 3 runs (117 to 125 atoms): 78 to 354 s each on 16 vCPUs (AMD EPYC, Intel Xeon).", "a search for a fragment's poses with the learned potential PET-MAD (80 atoms): 201 s on 16 vCPUs (AMD EPYC).", "a search for a step's saddles with the learned potential PET-MAD, 2 runs (80 to 125 atoms): 864 to 1,368 s each on 16 vCPUs (AMD EPYC).", "a search for a fragment's poses among spectators with the learned potential PET-MAD (125 atoms): 593 s on 16 vCPUs (AMD EPYC).", "rev-vdW-DF2 search for a saddle and its ends in our DFT code, with the learned potential PET-MAD choosing the steps (125 atoms): 850 s on 16 vCPUs (AMD EPYC).", "r²SCAN+rVV10 single point on a slab in our DFT code, with a search for lower electronic states, 2 runs (117 to 125 atoms): 179 to 391 s each on 16 vCPUs (AMD EPYC, Intel Xeon).", "optB88-vdW single point on a slab in our DFT code, with a search for lower electronic states, 2 runs (117 to 125 atoms): 63 to 118 s each on 16 vCPUs (AMD EPYC, Intel Xeon).", "RPBE single point on a slab in our DFT code, with a search for lower electronic states, 2 runs (117 to 125 atoms): 45 to 60 s each on 16 vCPUs (AMD EPYC, Intel Xeon).", "rev-vdW-DF2 force constants of an adsorbate by finite differences in our DFT code, 2 runs (125 atoms): 459 to 728 s each on 16 vCPUs (Intel Xeon)."]}